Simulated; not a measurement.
{"formula": "CaBO2(OH)", "space_group": "P2_1", "property": "effective masses", "method": {"name": "r²SCAN without spin–orbit coupling or phonons, as the bare bands' conductivity masses, averaged over each edge's carriers at 300 K", "program": "The DFT code and BoltzTraP2 26.3.1", "known_error": "In our tests against HSE06 with spin–orbit coupling, r²SCAN's mean masses were 8% off for the electrons of 12 semiconductors and 13% off for the holes of nine, which were mostly too light."}, "notes": ["A carrier's mass is the harmonic mean over directions.", "The distance to the next band is the least at one k-point, among the states within 0.1 eV of the edge.", "Coordinates of k are in the reciprocal axes of the conventional cell.", "The remaining notes are on the crystal's structure and ground state.", "The gap in r²SCAN is typically 20 to 30% too narrow, by our tests."], "caution": "The crystal's structure or ground state is in some doubt; see the notes after the results.", "values": {"electron_mass_mₑ": 0.55, "electron_masses_by_direction_mₑ": {"normal to the bc plane": 0.45, "along b": 0.61, "along c": 0.62}, "electron_density_of_states_mass_mₑ": 0.54, "effective_density_of_conduction_states_at_300_K_per_cm3": 1e+19, "conduction_bottom_at": "Γ", "distance_to_the_next_conduction_band_eV": 0.82, "hole_mass_mₑ": 2.3, "hole_masses_by_direction_mₑ": {"along b": 1.0, "at 7° from [10−1]": 5.8, "at 27° from [101]": 9.1}, "hole_density_of_states_mass_mₑ": 3.4, "effective_density_of_valence_states_at_300_K_per_cm3": 1.5e+20, "valence_top_at": "zone-boundary point k = (0, 0, 0.5)", "distance_to_the_next_valence_band_eV": 0.46}, "structure": {"cell": {"a": 3.545, "b": 5.418, "c": 6.703, "beta": 93.51}, "sites": [["Ca", "2a", 0.2532, 0, 0.1442], ["H", "2a", 0.4549, 0.1889, 0.5003], ["B", "2a", 0.2693, 0.0055, 0.725], ["O", "2a", 0.2324, 0.7807, 0.8085], ["O", "2a", 0.2361, 0.2187, 0.8293], ["O", "2a", 0.3748, 0.0197, 0.524]], "relaxed_in": "r²SCAN", "starting_structure": "a calculated one from the Materials Project"}, "ground_state": {"method": "r²SCAN", "program": "dft", "energy_above_hull_meV_per_atom": 8, "magnetic_order": "none"}, "notes_on_the_results": {"notes": ["The remaining notes are on the crystal's structure and ground state.", "The crystal lies 8 meV per atom above another structure of this formula, one from the Materials Project in space group P2_1/c."]}, "run_times": {"this_property": ["r²SCAN single point with band energies (12 atoms, 72 k-points, bands at 125 k-points): 41 s on 4 vCPUs (Intel Xeon).", "r²SCAN single point with band energies, 4 runs (12 atoms, 72 k-points): from 6 s (bands at 320 k-points) to 18 s (bands at 254 k-points) on 16 vCPUs, summing to 53 s.", "BoltzTraP2, band interpolation and Boltzmann transport (12 atoms, 3 bands, 629 irreducible k-points): 11 s on 4 vCPUs (AMD EPYC).", "Together these used 18 vCPU-minutes."]}}